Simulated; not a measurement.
{"formula": "Ca2FeTaO6", "space_group": "P2_1/c", "property": "dielectric response", "method": {"name": "r²SCAN+U (U = 2.5 eV on Fe) finite displacements for the vibrations and the Born charges, by forces and Berry phases, and HSE06 perturbation theory for the electronic permittivity, at 0 K, in its magnetic order", "program": "dft", "known_error": "In our tests of this method on magnetic insulators in which HSE06 gave a value, most of them with a U, the electronic permittivity was typically 5% from the measured one (12 crystals, whose mean errors reached 10%), and the static one typically 7% (15, many measured at room temperature, whose mean errors reached 21%)."}, "notes": ["Perturbation theory here doesn't take r²SCAN with spin, so the electronic permittivity is HSE06's, on the same structure.", "The indices and the reflectance, at normal incidence, hold well below the gap and above the vibrations, and the polarisability is by Clausius and Mossotti's relation. A single permittivity is a mean over directions, and the single index and the reflectance follow from the mean electronic permittivity. The principal indices are listed lowest first, and the birefringence is their spread.", "Tensors have x along a and y in the plane of a and b, and a Born tensor is that of the atom at its site's listed position, with a row for each direction of the field. An element's sites are numbered in the structure's order.", "The listed frequencies are harmonic, at Γ and transverse, with each degenerate set given once. Stability away from Γ wasn't calculated.", "The values leave out spin–orbit coupling.", "The remaining notes are on the crystal's structure and ground state.", "In our tests on oxides, the gap in r²SCAN with a U missed measured ones by 0.5 eV on average, and was about as often too wide as too narrow.", "r²SCAN+U can choose the wrong magnetic order, or give one to a crystal that really has none."], "caution": "The crystal's structure or ground state is in some doubt; see the notes after the results.", "values": {"static_permittivity": 33.1, "electronic_permittivity": 4.52, "ionic_permittivity": 28.6, "refractive_index": 2.13, "principal_refractive_indices": [2.119, 2.127, 2.134], "birefringence": 0.014, "reflectance_below_the_gap": 0.13, "electronic_polarisability_Å3_per_formula_unit": 15.1, "static_permittivity_tensor": [[31.0, 0, 0.6], [0, 32.1, 0], [0.6, 0, 36.3]], "electronic_permittivity_tensor": [[4.51, 0, 0.02], [0, 4.55, 0], [0.02, 0, 4.51]], "born_charges_e": [{"site": "Ca", "mean": 2.42, "tensor": [[2.47, 0.13, 0.04], [0.18, 2.42, 0.02], [-0.02, 0.07, 2.39]]}, {"site": "Fe", "mean": 4.47, "tensor": [[4.4, 0.39, -0.53], [-0.32, 4.55, 0.05], [0.48, 0.18, 4.48]]}, {"site": "Ta", "mean": 7.1, "tensor": [[7.05, 0.51, 0.69], [-0.31, 7.13, -0.08], [-0.47, -0.21, 7.11]]}, {"site": "O1", "mean": -2.72, "tensor": [[-3.28, 1.24, -0.16], [1.32, -3.04, 0.08], [-0.13, 0.03, -1.85]]}, {"site": "O2", "mean": -2.75, "tensor": [[-2.93, -1.31, -0.17], [-1.29, -3.45, -0.27], [-0.13, -0.23, -1.86]]}, {"site": "O3", "mean": -2.74, "tensor": [[-1.99, 0, 0.21], [0.14, -1.77, 0.09], [0.27, 0.13, -4.46]]}], "infrared_active_frequencies_cm-1": [93, 104, 134, 148, 154, 161, 169, 199, 204, 211, 213, 220, 222, 254, 263, 272, 284, 285, 293, 318, 325, 328, 345, 362, 411, 417, 468, 528, 541, 547, 554, 559, 568], "permittivity_that_each_adds": [0.1, 0.54, 0.0, 0.53, 1.33, 2.98, 0.55, 0.09, 2.32, 6.26, 0.97, 4.62, 0.0, 3.17, 0.24, 0.02, 0.0, 0.82, 0.04, 0.07, 1.07, 0.01, 1.07, 0.22, 0.05, 0.01, 0.02, 0.01, 0.04, 0.46, 0.02, 0.5, 0.4], "other_optical_frequencies_cm-1": [153, 177, 186, 191, 201, 207, 223, 244, 258, 286, 326, 327, 364, 390, 450, 450, 456, 481, 557, 557, 562, 738, 788, 813], "highest_polar_longitudinal_frequency_cm-1": 755}, "measured": ["Measured on Ca(Fe0.5Ta0.5)O3 (alloy, perovskite): static permittivity 32 (ceramic, microwave frequency)."], "structure": {"cell": {"a": 5.428, "b": 5.566, "c": 9.441, "beta": 124.91}, "sites": [["Ca", "4e", 0.2371, 0.0486, 0.7486], ["Fe", "2a", 0, 0, 0], ["Ta", "2d", 0.5, 0, 0.5], ["O", "4e", 0.1612, 0.2026, 0.4546], ["O", "4e", 0.2511, 0.7089, 0.4518], ["O", "4e", 0.3417, 0.0272, 0.2523]], "relaxed_in": "r²SCAN+U (U = 2.5 eV on Fe)", "starting_structure": "a guess, made by putting other elements into another crystal's structure, and relaxing or resizing it with learned potentials"}, "ground_state": {"method": "r²SCAN+U", "program": "dft", "energy_above_hull_meV_per_atom": 0, "magnetic_order": "antiferromagnetic"}, "notes_on_the_results": {"notes": ["Of the 28.6 that the ions add to the mean permittivity, 6.26 comes from the vibration at 211 cm⁻¹ (kinetic energy 51% O, 28% Fe and 18% Ta), 4.62 from that at 220 cm⁻¹ (48% O, 33% Fe and 12% Ta) and 3.17 from that at 254 cm⁻¹ (55% O and 32% Fe). The lowest vibration that adds 0.1 or more is at 93 cm⁻¹ (66% Ta, 14% O and 14% Ca), and adds 0.10. The polar vibrations' mean frequency, weighted by what each adds and taken over inverse squares, is 204 cm⁻¹.", "The lowest optical vibration's kinetic energy is 66% Ta, 14% O and 14% Ca, and the highest one's 100% O.", "The structure's symmetry forbids piezoelectricity.", "For comparison, the crystal was relaxed again and calculated wholly in PBEsol, with a U of 3.5 eV on Fe. Its volume there is 0.9% smaller. Its gap on the k-mesh is then 2.04 eV. That gives a mean electronic permittivity of 5.60 and a static one of 37.0, with the lowest vibration at 89 cm⁻¹. That relaxation, and any run in PBEsol with phonons or Berry phases, count in this record's times, but not in its values.", "The remaining notes are on the crystal's structure and ground state.", "Learned potentials relaxed some other structures of this formula and put them higher, and DFT didn't calculate them, so one may still be lower."]}, "run_times": {"this_property": ["r²SCAN+U finite-difference Γ-point phonons with their ground state (40 atoms, 32 k-points, spin-polarised): 21 min on 16 vCPUs (AMD EPYC).", "r²SCAN+U single point with Berry-phase polarisation, 31 runs (40 atoms, 54 k-points, spin-polarised): 23 to 82 s each on 16 vCPUs (AMD EPYC), summing to 29 min.", "HSE06 single point (40 atoms, 12 k-points, spin-polarised): 55 s on 16 vCPUs (AMD EPYC).", "HSE06 DFPT permittivity and Born charges with their ground state (40 atoms, 12 k-points, further k-points of its own for the field's response, spin-polarised): 20 min on 32 vCPUs (Intel Xeon).", "PBEsol+U single point, 2 runs (40 atoms, spin-polarised): 13 s (24 k-points) and 36 s (96 k-points) on 16 vCPUs (AMD EPYC).", "PBEsol+U relaxation (40 atoms, 24 k-points, spin-polarised, 5 steps): 25 s on 16 vCPUs (AMD EPYC).", "PBEsol+U single point with band energies, 2 runs (40 atoms, 96 k-points, spin-polarised): 57 s (bands at 53 k-points) and 70 s (bands at 73 k-points) on 16 vCPUs (AMD EPYC).", "PBEsol+U DFPT Γ-point phonons, permittivity and Born charges with their ground state (40 atoms, 32 k-points, further k-points of its own for the field's response, spin-polarised): 7.1 min on 16 vCPUs (AMD EPYC).", "Together these used 27 vCPU-hours."]}}